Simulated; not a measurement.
{"material": "amorphous SiO₂/largely crystalline HfO₂ with an oxide layer of 50% La and 50% Pm", "family": "dipole layers between amorphous silica and largely crystalline hafnia", "design": {"dopant": "La", "codopant": "Pm", "share": 50}, "added_cations_1e14_per_cm2": {"La": 3.63, "Pm": 3.63}, "method": "Learned potentials made this structure. NEP89 quenched the two films, and PET-MAD relaxed them, and then, with every mass set to 25 u, melted the middle of the stack at 5000 K, held it at 3200 K for 4.5 ps, cooled it to 1400 K in 9 ps and then to 100 K, and relaxed it. r²SCAN in our DFT code at 500 eV (PAW, Γ point, dipole correction) then relaxed it for up to 12 steps, towards 0.12 eV/Å. Atoms tagged 0 stayed where the potentials put them, and those tagged 2 moved as one body. The undoped stacks' and crystalline oxides' values were calculated beforehand in our DFT code, with the same PAW files. A threshold shift is the vacuum step of a blank, which is the same stack with a layer of HfO₂, less this stack's. The learned potential is poor for open 4f shells, so it melted La in place of Pm, and only the DFT relaxation tells the two apart. There Pm is trivalent, with its 4f electrons held in the core, so their levels are left out of the gap.", "check_against_measurements": "This method missed its check: for six elements, differences between mean shifts were 0.32 V off, where 0.25 was allowed and predicting no change gives 0.44. That supports a large change's direction, and not its size. The other quantities are unchecked. No measured shift was compared for Pm.", "limits": "There is no silicon channel, gate metal or fixed charge, and the layer was put at the interface by hand. The potentials have no explicit long-range electrostatics. PET-MAD's energies favour large dipoles more than r²SCAN's do, so it probably exaggerates differences between layers. The slab's free faces can set its gap. The melt's height is fixed by an assumed volume for each oxide, which the added thickness mostly repeats.", "note": "This is one small glass. Its step scatters from glass to glass by 0.6 to 1.2 V, depending on the layer, so only the mean of many is a prediction. A state's shares are as our DFT code divides it among the atoms, and another division would give other shares.", "caution": "Some of these results are doubtful; see the notes after them.", "zero_of_the_shifts": "The blank only adds HfO₂ to HfO₂, which should shift nothing, yet its vacuum step lies 0.26 ± 0.05 V from that of the stack with no layer, for an unknown cause. So the zero of these shifts is unsure by about that much, and those from the blank were mostly more negative than the measured ones.", "threshold_shift_of_all_cells_V": {"mean": -0.675, "standard_error": 0.064, "cells": 128, "mean_from_the_stack_with_no_layer": -0.411}, "r2SCAN": {"vacuum_step_hafnia_less_silica_eV": -0.276, "slab_gap_eV": 4.21, "highest_filled_state_shares": {"O": 0.94, "Si": 0.0, "Hf": 0.02, "La": 0.03, "Pm": 0.0}, "lowest_empty_state_shares": {"O": 0.61, "Si": 0.06, "Hf": 0.09, "La": 0.07, "Pm": 0.17}, "threshold_shift_V": -1.113, "largest_force_left_eV_per_angstrom": 0.105, "dopants": {"La": {"effective_coordination_number": 5.02, "oxygen_bond_angstrom": 2.399, "share_of_its_oxygens_on_Si": 0.29, "share_of_its_oxygens_on_Hf": 0.65}, "Pm": {"effective_coordination_number": 5.49, "oxygen_bond_angstrom": 2.36, "share_of_its_oxygens_on_Si": 0.4, "share_of_its_oxygens_on_Hf": 0.55}}, "Si_O_Si_bridges": 44, "oxygens_on_one_Si": 8, "O_O_bonds": 0}, "structure_from_the_learned_potentials": {"cell_angstrom": [10.5, 10.5, 30.0], "elements": "O O O Si O O Si Si O O O O O O Si O O Si Si O O O Si O O Si Si Si Si O O O Si Si O O O O O O O O O Si O Si O O O O O O Si Si Si O Si O Si O Si O O Si O Si Si O O O O O O O Hf O O O Hf O O O Hf O O O O Hf Hf Hf O Hf Hf Hf O Hf Hf O Hf O Hf Hf O O O Hf Hf O O O O O Hf O O O Hf O O O Hf Hf O Hf O Hf Hf O O O O O O O O O Hf O O O O O O O La La O Pm O O O O Pm O O O Pm Pm O O O O La La", "tags": "00101011101100111000011000001111010101111000110011001100011111110000110021212221121112122211212111211121221221111212221222212111111222112222121211111111111111111111", "positions_angstrom": [[1.993, 1.491, 9.089], [4.124, 2.274, 7.692], [5.262, 7.522, 12.614], [9.264, 4.665, 6.168], [9.126, 9.125, 10.377], [5.684, 2.677, 5.661], [4.634, 9.813, 9.734], [3.766, 4.142, 11.456], [7.946, 0.842, 10.473], [8.797, 4.752, 7.722], [0.88, 8.013, 10.476], [0.804, 5.657, 9.708], [2.145, 7.383, 8.152], [10.11, 0.345, 8.844], [6.72, 5.162, 10.97], [9.928, 8.436, 12.835], [3.506, 3.491, 9.98], [0.971, 0.713, 8.082], [4.201, 2.12, 6.086], [4.209, 0.537, 5.724], [8.827, 8.846, 6.177], [3.674, 3.134, 12.665], [8.692, 10.372, 9.427], [0.707, 1.694, 6.799], [6.186, 9.282, 6.157], [2.077, 8.446, 6.919], [9.853, 7.606, 6.487], [4.667, 9.713, 6.545], [6.75, 0.414, 11.506], [6.972, 9.335, 11.892], [9.33, 2.263, 12.553], [6.716, 4.669, 9.43], [0.854, 7.152, 9.117], [9.124, 3.345, 11.404], [7.365, 2.613, 7.791], [5.229, 4.887, 11.546], [4.688, 10.034, 8.133], [3.151, 9.746, 10.4], [4.038, 6.968, 14.735], [0.877, 10.186, 11.718], [2.935, 0.66, 12.741], [10.065, 7.369, 8.114], [2.804, 2.816, 5.513], [7.881, 3.848, 8.709], [5.404, 0.485, 10.56], [9.628, 6.906, 13.41], [1.689, 9.894, 7.524], [1.978, 3.761, 7.79], [7.878, 4.366, 11.831], [7.096, 6.725, 11.011], [3.549, 8.567, 6.244], [7.71, 10.076, 8.181], [2.512, 9.885, 11.892], [0.931, 5.273, 11.261], [2.926, 2.761, 8.659], [8.186, 3.61, 5.494], [1.425, 3.113, 6.405], [5.357, 8.394, 10.068], [10.383, 8.943, 11.361], [7.029, 5.825, 16.906], [6.203, 8.013, 11.4], [10.42, 6.762, 14.828], [6.661, 1.286, 12.819], [4.188, 8.176, 13.654], [9.304, 6.249, 5.751], [7.235, 2.443, 6.169], [7.643, 9.903, 6.57], [7.726, 0.898, 5.878], [8.86, 3.189, 9.819], [0.245, 3.804, 11.358], [0.268, 4.088, 5.834], [0.856, 7.983, 5.936], [8.261, 4.791, 24.453], [4.103, 6.664, 18.488], [1.716, 3.038, 24.077], [6.656, 0.962, 20.109], [8.258, 1.292, 24.449], [0.245, 10.039, 22.692], [9.631, 8.288, 22.978], [8.863, 10.365, 18.586], [1.776, 8.079, 20.003], [0.243, 3.04, 22.69], [0.131, 4.564, 18.947], [9.343, 8.4, 20.9], [9.435, 4.85, 20.801], [2.968, 10.046, 22.494], [6.023, 8.302, 16.967], [1.717, 10.039, 24.079], [1.717, 6.538, 24.073], [6.968, 6.539, 24.081], [3.709, 10.11, 18.788], [3.118, 6.623, 20.288], [4.383, 8.291, 22.975], [10.448, 1.249, 19.05], [3.011, 8.291, 24.445], [8.067, 9.997, 20.404], [2.665, 9.785, 20.45], [0.025, 6.056, 12.333], [6.964, 3.038, 24.078], [8.372, 0.114, 15.633], [3.031, 3.166, 20.253], [1.743, 2.087, 16.479], [0.568, 1.29, 24.505], [7.212, 8.242, 19.407], [3.012, 4.788, 24.443], [9.631, 1.289, 22.978], [9.116, 6.066, 16.491], [5.82, 8.293, 24.506], [5.493, 3.038, 22.687], [3.302, 1.016, 16.119], [9.28, 1.141, 20.825], [1.441, 2.851, 18.476], [5.041, 1.076, 18.941], [2.97, 6.541, 22.489], [9.32, 6.151, 18.587], [5.496, 6.541, 22.691], [4.378, 1.288, 22.978], [0.57, 4.792, 24.503], [0.716, 0.479, 17.367], [8.219, 10.04, 22.494], [6.966, 10.039, 24.077], [9.629, 4.79, 22.978], [8.262, 8.289, 24.451], [8.469, 6.66, 20.338], [0.57, 8.286, 24.504], [6.072, 6.819, 18.345], [7.574, 9.629, 17.122], [8.89, 8.109, 16.578], [4.192, 8.278, 20.911], [2.192, 3.541, 15.131], [6.148, 3.226, 14.785], [8.218, 6.539, 22.495], [0.246, 6.539, 22.684], [5.819, 4.789, 24.502], [9.344, 2.988, 18.778], [1.78, 4.956, 20.002], [4.382, 4.789, 22.973], [5.817, 1.289, 24.504], [2.964, 3.035, 22.49], [3.01, 1.291, 24.453], [4.15, 4.735, 20.87], [8.215, 3.043, 22.493], [1.856, 8.178, 16.193], [5.498, 10.04, 22.685], [0.069, 9.488, 15.586], [6.399, 5.42, 14.641], [6.844, 5.578, 19.832], [1.347, 2.355, 13.111], [8.633, 4.504, 15.295], [4.025, 1.342, 20.843], [1.438, 0.865, 20.27], [6.041, 0.484, 17.323], [4.706, 1.526, 14.192], [0.424, 5.127, 17.025], [2.487, 5.188, 11.715], [8.09, 6.679, 13.664], [2.037, 5.947, 15.55], [7.541, 3.253, 20.279], [2.814, 8.522, 12.77], [0.446, 1.476, 14.981], [4.335, 2.899, 18.769], [4.664, 9.528, 14.373], [8.282, 2.263, 14.7], [3.852, 9.162, 16.658]]}, "structure_after_r2SCAN": {"cell_angstrom": [10.5, 10.5, 30.0], "elements": "O O O Si O O Si Si O O O O O O Si O O Si Si O O O Si O O Si Si Si Si O O O Si Si O O O O O O O O O Si O Si O O O O O O Si Si Si O Si O Si O Si O O Si O Si Si O O O O O O O Hf O O O Hf O O O Hf O O O O Hf Hf Hf O Hf Hf Hf O Hf Hf O Hf O Hf Hf O O O Hf Hf O O O O O Hf O O O Hf O O O Hf Hf O Hf O Hf Hf O O O O O O O O O Hf O O O O O O O La La O Pm O O O O Pm O O O Pm Pm O O O O La La", "tags": "00101011101100111000011000001111010101111000110011001100011111110000110021212221121112122211212111211121221221111212221222212111111222112222121211111111111111111111", "positions_angstrom": [[1.993, 1.491, 9.089], [4.124, 2.274, 7.692], [5.158, 7.468, 12.58], [9.264, 4.665, 6.168], [9.076, 9.078, 10.324], [5.684, 2.677, 5.661], [4.572, 9.798, 9.728], [3.707, 4.11, 11.484], [7.922, 0.816, 10.489], [8.797, 4.752, 7.722], [0.848, 8.007, 10.472], [0.794, 5.647, 9.688], [2.145, 7.383, 8.152], [10.11, 0.345, 8.844], [6.675, 5.105, 10.969], [9.817, 8.393, 12.792], [3.5, 3.48, 9.987], [0.971, 0.713, 8.082], [4.201, 2.12, 6.086], [4.209, 0.537, 5.724], [8.827, 8.846, 6.177], [3.544, 3.1, 12.688], [8.685, 10.37, 9.426], [0.707, 1.694, 6.799], [6.186, 9.282, 6.157], [2.077, 8.446, 6.919], [9.853, 7.606, 6.487], [4.667, 9.713, 6.545], [6.701, 0.355, 11.488], [6.912, 9.272, 11.845], [9.318, 2.224, 12.512], [6.68, 4.613, 9.426], [0.854, 7.152, 9.117], [9.128, 3.322, 11.379], [7.365, 2.613, 7.791], [5.202, 4.802, 11.586], [4.688, 10.034, 8.133], [3.076, 9.787, 10.358], [3.799, 6.897, 14.634], [0.774, 10.177, 11.682], [2.807, 0.668, 12.705], [10.065, 7.369, 8.114], [2.804, 2.816, 5.513], [7.881, 3.848, 8.709], [5.365, 0.456, 10.541], [9.483, 6.848, 13.329], [1.689, 9.894, 7.524], [1.978, 3.761, 7.79], [7.86, 4.315, 11.796], [7.003, 6.678, 10.954], [3.549, 8.567, 6.244], [7.71, 10.076, 8.181], [2.41, 9.892, 11.844], [0.908, 5.256, 11.244], [2.926, 2.761, 8.659], [8.186, 3.61, 5.494], [1.425, 3.113, 6.405], [5.25, 8.359, 10.059], [10.31, 8.912, 11.336], [6.808, 5.797, 16.814], [6.113, 7.957, 11.377], [10.25, 6.686, 14.753], [6.557, 1.21, 12.811], [4.038, 8.115, 13.581], [9.304, 6.249, 5.751], [7.235, 2.443, 6.169], [7.643, 9.903, 6.57], [7.726, 0.898, 5.878], [8.889, 3.184, 9.789], [0.267, 3.762, 11.361], [0.268, 4.088, 5.834], [0.856, 7.983, 5.936], [7.987, 4.734, 24.358], [3.848, 6.583, 18.399], [1.442, 2.982, 23.982], [6.445, 0.982, 20.004], [7.984, 1.235, 24.354], [-0.029, 9.983, 22.597], [9.357, 8.232, 22.884], [8.616, 10.305, 18.49], [1.525, 8.036, 19.891], [-0.031, 2.984, 22.595], [-0.108, 4.52, 18.86], [9.063, 8.343, 20.804], [9.185, 4.779, 20.71], [2.694, 9.989, 22.399], [5.77, 8.235, 16.891], [1.443, 9.982, 23.984], [1.443, 6.481, 23.978], [6.694, 6.482, 23.986], [3.469, 10.092, 18.689], [2.849, 6.571, 20.194], [4.109, 8.234, 22.881], [10.201, 1.2, 18.944], [2.737, 8.234, 24.35], [7.816, 9.946, 20.311], [2.421, 9.731, 20.346], [-0.083, 6.028, 12.249], [6.69, 2.982, 23.983], [8.136, 0.09, 15.578], [2.787, 3.129, 20.153], [1.515, 2.054, 16.366], [0.294, 1.233, 24.41], [6.932, 8.178, 19.339], [2.738, 4.732, 24.349], [9.357, 1.232, 22.883], [8.904, 6.038, 16.431], [5.546, 8.236, 24.411], [5.219, 2.981, 22.593], [3.102, 1.06, 15.905], [9.027, 1.102, 20.723], [1.179, 2.81, 18.381], [4.807, 1.056, 18.865], [2.696, 6.484, 22.395], [9.066, 6.099, 18.512], [5.222, 6.484, 22.596], [4.104, 1.232, 22.883], [0.296, 4.735, 24.408], [0.505, 0.454, 17.262], [7.945, 9.983, 22.4], [6.692, 9.983, 23.983], [9.355, 4.733, 22.883], [7.988, 8.232, 24.356], [8.196, 6.587, 20.254], [0.296, 8.23, 24.409], [5.816, 6.746, 18.266], [7.32, 9.575, 17.029], [8.643, 8.062, 16.47], [3.933, 8.219, 20.813], [1.793, 3.572, 15.016], [5.953, 3.142, 14.716], [7.944, 6.483, 22.4], [-0.028, 6.482, 22.589], [5.545, 4.732, 24.408], [9.083, 2.942, 18.666], [1.516, 4.9, 19.94], [4.108, 4.732, 22.879], [5.543, 1.232, 24.409], [2.69, 2.978, 22.396], [2.736, 1.234, 24.359], [3.888, 4.683, 20.776], [7.941, 2.986, 22.399], [1.662, 8.17, 16.064], [5.224, 9.984, 22.59], [-0.153, 9.445, 15.505], [6.201, 5.342, 14.579], [6.609, 5.456, 19.719], [1.227, 2.315, 13.098], [8.427, 4.459, 15.252], [3.776, 1.294, 20.741], [1.179, 0.798, 20.164], [5.769, 0.412, 17.235], [4.576, 1.441, 14.083], [0.262, 5.184, 16.992], [2.468, 5.21, 11.689], [7.942, 6.614, 13.552], [1.795, 5.961, 15.498], [7.401, 3.177, 20.206], [2.702, 8.503, 12.666], [0.272, 1.364, 14.864], [4.063, 2.854, 18.645], [4.53, 9.48, 14.28], [8.125, 2.217, 14.62], [3.652, 9.172, 16.556]]}, "notes_on_the_results": {"known_limit": "Where our DFT code holds a lanthanide's 4f shell in the core, it uses pslibrary's PAW files with an added f projector. That projector was set by agreement with VASP, so a repeat in VASP isn't wholly independent. "}, "run_times": ["melt and quench of 2 cells with the learned potential PET-MAD, 64 runs (164 atoms): 2,078 to 4,706 s each on 4 vCPUs (AMD EPYC, Intel Xeon).", "r²SCAN relaxation in our DFT code, 128 runs (164 atoms): 149 to 1,070 s each on 16 vCPUs (AMD EPYC, Intel Xeon).", "HSE06 single point in our DFT code, 4 runs (164 atoms): 526 to 915 s each on 16 vCPUs (AMD EPYC, Intel Xeon)."]}